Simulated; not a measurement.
{"material": "amorphous La₀.₅Ta₀.₅O₁.₂₂N₀.₅₂ on 3C-SiC", "family": "amorphous insulators on silicon, germanium and other cubic channels", "design": {"channel": "3C-SiC", "host": "Ta", "guest": "La", "share": 0.5, "nitrogen": 0.3}, "what": "one cell of amorphous La₀.₅Ta₀.₅O₁.₂₂N₀.₅₂", "formula": "La17Ta17N18O41", "method": "Quenched from the melt with the learned potential PET-MAD, which also gave the vibrations, and relaxed with its cell in r²SCAN (our DFT code). The gap with vibrations is from one snapshot, so its difference from the gap at rest is noisy. A gap is at Γ. It passes over one filled level for every 20 anions, and up to as many empty ones that are spread over fewer than ten atoms. The optical permittivity is from r²SCAN in VASP.", "check_against_measurements": {"summary": "This method failed its check, against internal photoemission from one group on 12 channels and photoemission from seven groups on silicon. Between channels, a change in the insulator's conduction edge over the channel's valence edge was 0.68 eV off (root mean square), where 0.5 was allowed and predicting no change gives 0.70. A change of insulator was 0.69 eV off for electrons, against 0.64, and 0.87 for holes, against 0.92. Without silica, both were about twice as far off as predicting no change. Against internal photoemission, the conduction edges of insulators other than silica lay 0.5 eV too low on silicon, on average, and 0.5 eV too high on germanium. Barriers for holes were 0.7 eV too high on average, and Al₂O₃'s and HfO₂'s on silicon 0.9 to 2.3 eV too high. Nine of the alloy channels weren't compared, SiGe among them. The channel's gap, which the barrier for electrons subtracts, is unchecked, as are the density, the permittivity and the bonds.", "properties": {}}, "caveats": ["By our own rule, a cell is partly crystallised if its cations' strongest Bragg peak is over half a perfect crystal's. Glassy ones have 0.15 to 0.4 of it, and some lie between.", "The hybrid's gaps of these glasses can miss those of real films by about 2 eV either way. Silica's is 9.9 eV against a measured 8.9 (Afanas'ev and Stesmans, 2000)."], "quench_ps": 14.1, "partly_crystallised": false, "density_g_cm3": 7.42, "optical_permittivity_zz": 5.167, "gap_ev": {"r2scan": 3.022, "hse06": 3.876, "dielectric_dependent_pbe0": 4.178, "dielectric_dependent_pbe0_with_vibrations": 4.014}, "cations": {"La": {"anions_around": 7.235, "median_bond_angstrom": 2.544}, "Ta": {"anions_around": 5.294, "median_bond_angstrom": 1.989}}, "largest_force_left_ev_angstrom": 0.053, "structure_from_learned_potential": {"lattice_angstrom": [[11.338, 0.0, 0.0], [0.0, 11.338, 0.0], [0.0, 0.0, 11.338]], "sites_fractional": [["O", 0.6983, 0.1579, 0.4051], ["O", 0.3083, 0.7863, 0.8568], ["O", 0.0842, 0.966, 0.8003], ["La", 0.3044, 0.9154, 0.3464], ["O", 0.4562, 0.5494, 0.5168], ["La", 0.2069, 0.5858, 0.3077], ["Ta", 0.36, 0.6511, 0.6016], ["La", 0.5623, 0.4585, 0.3559], ["N", 0.0481, 0.1202, 0.9769], ["O", 0.7982, 0.4326, 0.3213], ["O", 0.9067, 0.9839, 0.4327], ["N", 0.4329, 0.7385, 0.2515], ["O", 0.9276, 0.0073, 0.1467], ["La", 0.7173, 0.8472, 0.9927], ["Ta", 0.8463, 0.3119, 0.7638], ["O", 0.7818, 0.1892, 0.1598], ["N", 0.9441, 0.1652, 0.7217], ["O", 0.744, 0.5432, 0.5835], ["N", 0.5032, 0.0763, 0.6133], ["Ta", 0.5865, 0.7858, 0.3101], ["La", 0.3442, 0.2489, 0.8652], ["O", 0.4483, 0.9937, 0.2161], ["O", 0.2808, 0.9052, 0.0803], ["O", 0.0879, 0.8624, 0.5707], ["O", 0.3751, 0.1808, 0.0782], ["O", 0.0898, 0.5028, 0.9659], ["O", 0.7576, 0.4473, 0.8301], ["Ta", 0.8857, 0.1427, 0.0291], ["O", 0.6653, 0.6486, 0.353], ["O", 0.289, 0.0307, 0.4981], ["La", 0.8987, 0.5805, 0.9159], ["O", 0.591, 0.8862, 0.7938], ["O", 0.417, 0.2535, 0.309], ["N", 0.2509, 0.7112, 0.4791], ["O", 0.3735, 0.4063, 0.0111], ["Ta", 0.7786, 0.377, 0.1652], ["Ta", 0.3808, 0.7494, 0.0921], ["N", 0.9411, 0.7023, 0.6903], ["O", 0.5385, 0.3024, 0.8355], ["O", 0.7045, 0.834, 0.2019], ["Ta", 0.0643, 0.4112, 0.103], ["Ta", 0.6396, 0.1741, 0.5525], ["N", 0.7373, 0.2868, 0.643], ["N", 0.45, 0.6013, 0.7612], ["Ta", 0.7791, 0.6806, 0.6707], ["La", 0.5933, 0.1416, 0.2308], ["Ta", 0.9912, 0.9635, 0.2955], ["O", 0.1363, 0.0304, 0.2992], ["O", 0.1379, 0.3117, 0.8229], ["Ta", 0.47, 0.7597, 0.8311], ["La", 0.5845, 0.4713, 0.9796], ["Ta", 0.0873, 0.6934, 0.5699], ["O", 0.3966, 0.0492, 0.8791], ["La", 0.3235, 0.2247, 0.5114], ["La", 0.0662, 0.9026, 0.0035], ["La", 0.9241, 0.4301, 0.4916], ["O", 0.5858, 0.0561, 0.0344], ["N", 0.4366, 0.8048, 0.6471], ["Ta", 0.1586, 0.4143, 0.6764], ["O", 0.7295, 0.8187, 0.597], ["La", 0.2764, 0.566, 0.9034], ["Ta", 0.5711, 0.9178, 0.6039], ["O", 0.5313, 0.3082, 0.5202], ["Ta", 0.0808, 0.143, 0.8089], ["La", 0.2631, 0.9425, 0.6825], ["La", 0.5715, 0.4397, 0.6791], ["La", 0.862, 0.6618, 0.2438], ["N", 0.1908, 0.3419, 0.1912], ["N", 0.0124, 0.6099, 0.4469], ["N", 0.1963, 0.5898, 0.6786], ["O", 0.4903, 0.859, 0.9991], ["La", 0.9119, 0.9543, 0.6352], ["O", 0.7905, 0.2274, 0.9043], ["N", 0.6078, 0.3586, 0.162], ["Ta", 0.4154, 0.0163, 0.0461], ["N", 0.7763, 0.5285, 0.0853], ["N", 0.5551, 0.8909, 0.4357], ["O", 0.7212, 0.686, 0.8284], ["O", 0.8191, 0.0079, 0.9371], ["La", 0.6256, 0.1045, 0.8396], ["O", 0.3835, 0.4827, 0.2555], ["N", 0.1355, 0.3631, 0.5244], ["O", 0.0219, 0.5299, 0.2085], ["O", 0.9686, 0.4212, 0.7044], ["O", 0.3239, 0.3697, 0.6874], ["O", 0.9096, 0.7593, 0.0226], ["O", 0.2273, 0.1369, 0.7122], ["Ta", 0.3543, 0.336, 0.1728], ["O", 0.7174, 0.0389, 0.6393], ["O", 0.0257, 0.8068, 0.2627], ["N", 0.9305, 0.3209, 0.071], ["N", 0.4663, 0.646, 0.9878], ["O", 0.2375, 0.6634, 0.0982]]}, "structure_after_r2scan": {"lattice_angstrom": [[11.114, -0.175, 0.002], [-0.175, 11.346, 0.356], [0.002, 0.356, 11.276]], "sites_fractional": [["O", 0.7148, 0.1859, 0.3833], ["O", 0.3085, 0.772, 0.8553], ["O", 0.0656, 0.9706, 0.8033], ["La", 0.2832, 0.909, 0.3542], ["O", 0.431, 0.5581, 0.5128], ["La", 0.2415, 0.5572, 0.342], ["Ta", 0.3566, 0.6583, 0.6116], ["La", 0.5778, 0.5043, 0.3607], ["N", 0.0572, 0.1398, 0.9689], ["O", 0.7894, 0.4457, 0.3201], ["O", 0.8893, 0.9765, 0.4333], ["N", 0.4471, 0.6943, 0.2685], ["O", 0.9205, 0.0258, 0.1485], ["La", 0.7156, 0.8657, 0.9963], ["Ta", 0.8588, 0.3323, 0.7388], ["O", 0.7349, 0.2039, 0.1034], ["N", 0.937, 0.1822, 0.7005], ["O", 0.6912, 0.568, 0.5668], ["N", 0.5072, 0.0915, 0.6028], ["Ta", 0.5827, 0.8113, 0.302], ["La", 0.3372, 0.246, 0.8755], ["O", 0.4581, 0.9259, 0.2062], ["O", 0.2711, 0.8904, 0.084], ["O", 0.0779, 0.8567, 0.5736], ["O", 0.3856, 0.1559, 0.082], ["O", 0.0717, 0.4887, 0.9843], ["O", 0.7723, 0.4891, 0.7858], ["Ta", 0.8979, 0.1661, 0.0324], ["O", 0.6948, 0.6864, 0.3256], ["O", 0.2912, 0.015, 0.5032], ["La", 0.9074, 0.5962, 0.9183], ["O", 0.5895, 0.9082, 0.7947], ["O", 0.4145, 0.1855, 0.3017], ["N", 0.2442, 0.7199, 0.4889], ["O", 0.3882, 0.3916, 0.0104], ["Ta", 0.7612, 0.3655, 0.1749], ["Ta", 0.3863, 0.7354, 0.1111], ["N", 0.9238, 0.6931, 0.6959], ["O", 0.5404, 0.2967, 0.8431], ["O", 0.6941, 0.8965, 0.1987], ["Ta", 0.0688, 0.3977, 0.133], ["Ta", 0.6458, 0.1894, 0.5334], ["N", 0.7246, 0.2907, 0.6467], ["N", 0.4521, 0.5946, 0.7676], ["Ta", 0.7546, 0.6607, 0.6855], ["La", 0.6017, 0.1024, 0.2298], ["Ta", 0.9846, 0.9809, 0.3012], ["O", 0.1288, 0.0557, 0.3188], ["O", 0.1339, 0.3183, 0.8074], ["Ta", 0.4794, 0.7561, 0.8337], ["La", 0.5872, 0.477, 0.9661], ["Ta", 0.0734, 0.6879, 0.575], ["O", 0.3624, 0.0374, 0.8764], ["La", 0.3313, 0.217, 0.4942], ["La", 0.0652, 0.9183, 0.0175], ["La", 0.9561, 0.403, 0.4476], ["O", 0.5799, 0.0435, 0.0164], ["N", 0.4395, 0.8101, 0.6553], ["Ta", 0.1726, 0.4151, 0.6585], ["O", 0.7168, 0.815, 0.6216], ["La", 0.2734, 0.5582, 0.9222], ["Ta", 0.5737, 0.9294, 0.6047], ["O", 0.5352, 0.3182, 0.4963], ["Ta", 0.0724, 0.1463, 0.793], ["La", 0.2578, 0.9396, 0.6937], ["La", 0.5487, 0.4301, 0.6693], ["La", 0.8915, 0.6611, 0.257], ["N", 0.2159, 0.3379, 0.1732], ["N", 0.997, 0.6168, 0.449], ["N", 0.1939, 0.5845, 0.686], ["O", 0.4875, 0.8451, 0.9928], ["La", 0.901, 0.938, 0.6386], ["O", 0.8349, 0.2765, 0.9003], ["N", 0.5814, 0.3621, 0.1765], ["Ta", 0.411, 0.0003, 0.0332], ["N", 0.7862, 0.4999, 0.0716], ["N", 0.5577, 0.8983, 0.4362], ["O", 0.6846, 0.6938, 0.8463], ["O", 0.8193, 0.0348, 0.9347], ["La", 0.6475, 0.1225, 0.8292], ["O", 0.3882, 0.423, 0.3083], ["N", 0.1652, 0.3825, 0.4957], ["O", 0.0404, 0.5024, 0.2535], ["O", 0.9826, 0.4288, 0.655], ["O", 0.3348, 0.3629, 0.6841], ["O", 0.9127, 0.7659, 0.0312], ["O", 0.2162, 0.141, 0.6979], ["Ta", 0.3921, 0.3148, 0.1834], ["O", 0.7237, 0.0474, 0.619], ["O", 0.0361, 0.8333, 0.2624], ["N", 0.9366, 0.2853, 0.1567], ["N", 0.4613, 0.635, 0.0028], ["O", 0.2414, 0.6449, 0.1201]]}, "run_times": ["r²SCAN and HSE06 on the channel's crystal in our DFT code (8 atoms): 9 s on 16 vCPUs (AMD EPYC).", "melt, quench and vibrations of the glass with PET-MAD, 6 runs (93 atoms): 2,244 to 2,349 s each on 4 vCPUs (AMD EPYC).", "r²SCAN relaxation of the glass in our DFT code, 6 runs (93 atoms): 164 to 508 s each on 16 vCPUs (AMD EPYC, Intel Xeon).", "levels of the glass in our DFT code, once with HSE06 and twice with dielectric-dependent PBE0, 6 runs (93 atoms): 208 to 1,402 s each on 16 vCPUs (AMD EPYC, Intel Xeon).", "melt and quench of the insulator on the channel with PET-MAD, 10 runs (224 atoms): 873 to 1,614 s each on 16 vCPUs (AMD EPYC).", "r²SCAN relaxation of the stack in our DFT code, 10 runs (224 atoms): 116 to 473 s each on 16 vCPUs (AMD EPYC, Intel Xeon)."]}